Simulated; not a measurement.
{"formula": "Be2Si2AsP3", "space_group": "C2", "property": "point defect", "of": {"defect": "O on P's site", "site": ["P", "2b", 0, 0.2283, 0.5]}, "method": {"name": "HSE06 supercell at one k-point, with the atoms held where r²SCAN left them after a search in PBEsol, and corrected for its size", "program": "VASP 6.6.1, with our DFT code for the band gap and the permittivities, and pydefect 0.10.1 for the correction", "known_error": "Twenty donors' levels were 0.13 eV from measured ones on average, but the eight deeper than 0.1 eV were 0.3 off and the worst 1.2."}, "notes": ["Charges from +1 to −1 were calculated, in a supercell of 48 atoms whose images lie 9.7 Å apart. There, at one mean-value k-point, away from Γ, VASP relaxed twelve defect structures with PBEsol, and then, with r²SCAN, the best at each charge that the defect held. A relaxation stops, often at its first step in the second functional, once it is predicted to gain under 4 meV more in the first or 8 meV in the second, and that gain is counted. One that runs out of steps may have up to 50 meV left. The size correction (after Kumagai and Oba) uses a static permittivity of 9.9 to 10.3 by axis. Of two sites it is on the one that is lowest at a charge of +1, by 0.02 eV in PBEsol. Its other charges were started only there, and on another site its levels may differ.", "Only the nearest neighbours are listed, so longer bonds may be left out.", "The remaining notes are on the crystal's structure and ground state.", "The gap in r²SCAN is typically 20 to 30% too narrow, by our tests."], "caution": "Some of these results are doubtful; see the notes after them.", "values": {"host_band_gap_eV": 1.68, "stable_charges": [1, 0, -1], "transition_levels": [{"charges": "+1/0", "above_valence_band_eV": 1.2, "below_conduction_band_eV": 0.48}, {"charges": "0/-1", "above_valence_band_eV": 1.31, "below_conduction_band_eV": 0.37}]}, "structure": {"cell": {"a": 11.519, "b": 5.168, "c": 5.174, "beta": 116.53}, "sites": [["Be", "4c", 0.128, 0, 0.8702], ["Si", "4c", 0.1268, 0.4867, 0.3824], ["As", "2a", 0, 0.761, 0], ["P", "2b", 0, 0.2283, 0.5], ["P", "4c", 0.25, 0.2424, 0.2379]], "relaxed_in": "r²SCAN", "starting_structure": "a calculated one from the Open Quantum Materials Database"}, "ground_state": {"method": "r²SCAN", "program": "our DFT code", "energy_above_hull_meV_per_atom": 4, "magnetic_order": "none"}, "notes_on_the_results": {"notes": ["VASP then ran HSE06 on three of the defect's structures and on the perfect cell, with the atoms held. Those are the states that were stable in r²SCAN or might become so, and the hybrid hasn't tested any other charge. The valence-band top is the perfect cell's highest level, moved by r²SCAN's step from its k-point to the true top, and the gap of 1.7 eV is HSE06's by our DFT code.", "As the Fermi level rises through the gap, the defect's charge goes from +1 to 0, then −1. (+1/0) lies 1.20 eV above the valence-band top and 0.48 eV below the conduction-band bottom. (0/−1) lies 1.31 eV above the valence-band top and 0.37 eV below the conduction-band bottom.", "Counting from the valence-band top, the study from r²SCAN's energies, in the same gap, has (+1/0) at 1.12 eV; (0/−1) at 1.37 eV.", "At a charge of +1, it has 2 Si at 1.72 Å, where P had 2 Be at 2.17 Å and 2 Si at 2.25 Å (of which 2 Be are now 2.86 to 2.99 Å away), and lies 0.7 Å off the site. At a charge of 0, with one unpaired electron and 53% of the atoms' spin on one Si, it has 2 Be at 1.70 to 1.77 Å and 1 Si at 1.73 Å, where P had 2 Be at 2.17 Å and 2 Si at 2.25 Å (of which 1 Si is now 2.98 Å away), and lies 0.6 Å off the site. At a charge of −1, it has 2 Be at 1.66 to 1.80 Å and 1 Si at 1.69 Å, where P had 2 Be at 2.17 Å and 2 Si at 2.25 Å (of which 1 Si is now 2.87 Å away), and lies 0.8 Å off the site, and one Be atom has moved 0.8 Å towards the defect's site.", "The charge 0 is stable by only 0.06 eV, which is within this method's error, so it may not be stable at all."]}, "run_times": {"this_property": ["Our DFT code, r²SCAN single point (8 atoms, 75 k-points): 9 s on 4 vCPUs (AMD EPYC).", "Our DFT code, HSE06 single point with band energies (8 atoms, 128 k-points, bands at 1 k-point): 62 s on 16 vCPUs (AMD EPYC).", "Our DFT code, r²SCAN single point with band energies (8 atoms, 128 k-points, bands at 4 k-points): 11 s on 4 vCPUs (AMD EPYC).", "Our DFT code, r²SCAN DFPT Γ-point phonons, permittivity and Born charges with their ground state (8 atoms, 144 k-points, 9×9×9 k-mesh for the density and further k-points of its own for the field's response): 47 s on 16 vCPUs (AMD EPYC).", "pydefect, finite-size charge corrections, 14 runs: 2 to 3 s each on 4 vCPUs (AMD EPYC), summing to 31 s.", "Its runs, timed or not, include those on the perfect crystal, and the semilocal search for the defect's structures."]}}